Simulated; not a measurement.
{"step": "CH2N* → HCN* + H*", "face": "Ru(10-15)", "about": "Part of a network of reactions for the thermal atomic layer deposition of Ru on itself. The slab was cut from the crystal at rev-vdW-DF2's lattice (a = 2.711, c = 4.276 Å), and is 7.2 Å thick, with its lowest 50% of atoms held. It has narrow (0001) terraces, between steps of both close-packed sorts. In rev-vdW-DF2's tests of this slab with Cl, CO and an adatom, a finer k-mesh than the energies' moved an energy of adsorption by up to 0.01 eV (0.6%), a wider cell (where the site was the same) by 0.01 eV (0.6%), and more held layers by 0.13 eV (7.0%), where the percentages are of those energies' mean size.", "method": "Plane-wave PAW DFT in our DFT code. rev-vdW-DF2 made the structures and vibrations, from starts that learned potentials proposed, and r²SCAN+rVV10, optB88-vdW and RPBE are single points on those structures. optB88-vdW is close kin to rev-vdW-DF2, so their agreement shows little, and RPBE has no dispersion, so it binds large fragments too weakly. A star marks what is adsorbed. Each fragment is alone in its cell on a clean face, where a film that grows is crowded and rough. Energies are electronic, with no zero-point energy unless they say so. The slab is Ru80, with its lowest 40 atoms held, in a cell of 1.35 nm² by 22.5 Å, with a dipole correction. Its k-mesh is 2×2 shifted for structures and 3×3 for energies, which are extrapolated from a Gaussian smearing of 0.2 eV. Each energy had a search for lower electronic states. rev-vdW-DF2's also tested for a magnet, and the other methods have spin only where it found one. Wavenumbers are with the slab held still, so by the reduced mass the stretch of a bond to one of its atoms is too low, by up to about half where that atom is much the lighter. Reactants and products are each at their lowest found, and apart, from runs that aren't among those timed here. Atoms count as bonded within 1.22 times the sum of their covalent radii plus 0.1 Å, and hollows of different stacking aren't told apart.", "search": "The learned potential PET-MAD began 18 scans and 40 guesses with the bonds half made, and refined the lowest, which it also tried at 24 other places. Another learned potential climbed from 32 copies of the lowest tops. DFT tried 1 of the lowest paths, and a lower one may exist. Moves between sites and conformers are taken to be faster than the step. One calculator jumped between all these structures, which is the likely cause of any warning on its trajectory's energy.", "known_errors": ["Against 15 barriers of small molecules on Ru, Rh, Ir and NiAl, derived from measurements (three are those of functionals that match molecular beams, one of them RPBE), the mean absolute error was 0.41 eV (46% of the mean size) in rev-vdW-DF2, 0.50 (55%) in r²SCAN+rVV10, 0.35 (39%) in optB88-vdW and 0.16 (18%) in RPBE. On average rev-vdW-DF2 put the 7 from the gas 0.56 eV (77%) too low, the 5 splittings on the surface 0.29 eV (31%) too low and the 3 recombinations 0.28 eV (22%) too high. In rev-vdW-DF2, 29 differences between them of over 0.2 eV (0.87 on average) were 58% off, and 86% had the right sign. So rev-vdW-DF2 missed our pass mark (0.2 eV and 25%, with differences under 50% off and 85% right in sign). RPBE met it. Trends between faces are barely tested. No measured case had a halogen, a precursor or a large ligand, or was on Mo or a silicide.", "A random 162 steps were searched again on PET-MAD alone, about three times as hard and from another seed. In rev-vdW-DF2 its top was over 0.1 eV lower (about 14% of a typical barrier) in 24, and that much higher in 11. Only 10 of the lower ones were converged saddles that lead to the products, and those were at most 0.5 eV lower.", "As a test of the program alone, VASP made r²SCAN+rVV10 single points on the same structures for 1099 steps of smaller fragments without spin. Its barriers differed from our DFT code's by a mean 0.004 eV (0.6% of their mean size), and by at most 0.03."], "outcome": "The top is a saddle that was converged on DFT's forces, with a negative curvature along its mode. DFT relaxations from its two sides gave the structures before and after it. Those could stop at 0.05 eV/Å, so either may be a shelf and no true minimum.", "top_above_the_reactants_eV": {"rev-vdW-DF2": 0.25, "r²SCAN+rVV10": 0.25, "optB88-vdW": 0.29, "RPBE": 0.27, "range": "0.04 eV, 15% of their mean size (0.04 eV without RPBE)"}, "reaction_energy_eV": {"rev-vdW-DF2": -0.49, "r²SCAN+rVV10": -0.55, "optB88-vdW": -0.46, "RPBE": -0.49, "range": "0.09 eV, 18% of their mean size (0.09 eV without RPBE)", "signs": "agree"}, "rates": {"about": "By transition-state theory, at kT/h over the highest in free energy of the top and the two sides, with no tunnelling, diffusion or count of equivalent paths. Where two fragments meet, a constant is per site, and is to be multiplied by both coverages. The adsorbate's atoms vibrate harmonically on a rigid slab, with imaginary modes and those under 50 cm⁻¹ raised to that, which understates the entropy of what is loosely bound.", "°C": [200, 300, 400], "forward": {"rev-vdW-DF2_zero_point_change_to_the_top_eV": -0.1, "rev-vdW-DF2_prefactor_over_the_top_at_300_°C_per_s": "7.3e+12", "log10_rate_constant_per_s": {"rev-vdW-DF2": [11.2, 11.5, 11.8], "r²SCAN+rVV10": [11.3, 11.6, 11.8], "optB88-vdW": [10.8, 11.2, 11.5], "RPBE": [11.0, 11.4, 11.7], "range": [0.5, 0.4, 0.3], "range_without_RPBE": [0.5, 0.4, 0.3]}}, "backward": {"rev-vdW-DF2_zero_point_change_to_the_top_eV": 0.0, "rev-vdW-DF2_prefactor_over_the_top_at_300_°C_per_s": "6.5e+12", "log10_rate_constant_per_s": {"rev-vdW-DF2": [4.8, 6.2, 7.2], "r²SCAN+rVV10": [4.2, 5.8, 6.8], "optB88-vdW": [4.7, 6.1, 7.1], "RPBE": [4.6, 6.1, 7.1], "range": [0.6, 0.4, 0.4], "range_without_RPBE": [0.6, 0.4, 0.4]}}}, "in_rev-vdW-DF2": {"apart": {"CH2N*": "C to 2 Ru; N to 3 Ru", "HCN*": "C to 2 Ru; N to 3 Ru", "H*": "H to 2 Ru"}, "along_the_path": {"before": {"eV_against_the_top_on_the_structures_mesh": -0.24, "parting_C1–H2_Å": 1.15, "bonded": "C to 2 Ru; N to 3 Ru"}, "top": {"eV_against_the_top_on_the_structures_mesh": 0.0, "parting_C1–H2_Å": 1.59, "bonded": "C to 2 Ru; H to 1 Ru; N to 3 Ru"}, "after": {"eV_against_the_top_on_the_structures_mesh": -0.74, "parting_C1–H2_Å": 2.96, "bonded": "C to 2 Ru; H to 2 Ru; N to 3 Ru"}}, "at_the_top": {"bonds_to_the_slab_Å": {"C1–Ru(s)": [2.12, 2.23], "H2–Ru(s)": [1.67], "N4–Ru(s)": [2.02, 2.03, 2.04]}, "own_bonds_Å": {"C1–H3": 1.1, "C1–N4": 1.4}, "bader_charge_e": -0.91, "bader_charges_e": {"C1": 0.12, "H2": -0.08, "H3": 0.07, "N4": -1.03}, "work_function_eV": {"clean": 4.87, "with_it": 4.77}, "d_band_centre_of_the_bonded_atoms_when_clean_eV": -1.45, "largest_move_of_a_slab_atom_Å": 0.13, "wavenumbers_cm-1": "828i 290 380 414 436 504 622 843 1035 1128 1765 2936", "structure_Å": "C1 0.00 0.00 0.78; H2 0.56 -1.42 1.21; H3 -0.27 0.22 1.83; N4 -1.09 -0.21 -0.08; Ru(s) 1.33 1.39 -0.11; Ru(s) 1.62 -1.27 -0.08; Ru(s) -0.93 1.24 -1.49; Ru(s) -0.62 -1.57 -1.49; Ru(s) -3.03 -0.41 -0.63"}}, "run_times": ["a search for a fragment's poses with the learned potential PET-MAD (84 atoms): 127 s on 16 vCPUs (Intel Xeon).", "a search for a step's saddles with the learned potential PET-MAD (84 atoms): 1,006 s on 16 vCPUs (Intel Xeon).", "rev-vdW-DF2 search for a saddle and its ends in our DFT code, with the learned potential PET-MAD choosing the steps (84 atoms): 637 s on 16 vCPUs (Intel Xeon).", "rev-vdW-DF2 relaxation of a slab in our DFT code (80 atoms): 45 s on 16 vCPUs (AMD EPYC).", "rev-vdW-DF2 single point on a slab in our DFT code, with a search for lower electronic states, 3 runs (80 to 84 atoms): 29 to 627 s each on 16 vCPUs (AMD EPYC, Intel Xeon).", "r²SCAN+rVV10 single point on a slab in our DFT code, with a search for lower electronic states, 2 runs (80 to 84 atoms): 156 to 237 s each on 16 vCPUs (AMD EPYC).", "optB88-vdW single point on a slab in our DFT code, with a search for lower electronic states, 2 runs (80 to 84 atoms): 54 to 191 s each on 16 vCPUs (AMD EPYC, Intel Xeon).", "RPBE single point on a slab in our DFT code, with a search for lower electronic states, 2 runs (80 to 84 atoms): 37 to 112 s each on 16 vCPUs (AMD EPYC, Intel Xeon).", "searches for saddles and their ends with a learned potential, and not DFT (84 atoms): 28 s on one shared H100.", "rev-vdW-DF2 force constants of an adsorbate by finite differences in our DFT code (84 atoms): 619 s on 16 vCPUs (AMD EPYC)."]}